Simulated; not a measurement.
{"material": "amorphous La₀.₉Hf₀.₁O₁.₅₅ on SiGe", "family": "amorphous insulators on silicon, germanium and other cubic channels", "design": {"channel": "SiGe", "host": "La", "guest": "Hf", "share": 0.1, "nitrogen": 0}, "what": "one periodic stack of amorphous La₀.₉Hf₀.₁O₁.₅₅ and SiGe(001), with two interfaces", "formula": "Hf4La36Ge44O78Si44", "method": "A stack is periodic, with two abrupt interfaces on SiGe(001), and has no native oxide, interlayer, hydrogen or fixed charge. The insulator has just enough extra anions to take the electrons of the faces' cut bonds. The channel is an unstrained, ordered cell of eight atoms, and not a random alloy. The insulator was melted and quenched between the faces by the learned potential PET-MAD, with every mass set to 25 u, under restraints that keep the channel whole, its back bonds free of anions, the anions apart and the film unpolarised. Then r²SCAN relaxed it for up to about eight steps at one k-point, with the channel's inner planes held, and lined up the two sides by the potentials at their atoms. The insulator's edges are medians over 6 cells of the glass alone, which PET-MAD quenched and r²SCAN relaxed. They are from PBE0 with 1/ε∞ of exact exchange, in one snapshot of PET-MAD's zero-point and 300 K vibrations. The channel's edges are HSE06's at r²SCAN's lattice, with the valence edge raised as spin–orbit coupling raises r²SCAN's. The code is our DFT code, but for the channel's lattice and spin–orbit shift and the glass's ε∞, which are VASP's.", "check_against_measurements": {"summary": "This method failed its check, against internal photoemission from one group on 12 channels and photoemission from seven groups on silicon. Between channels, a change in the insulator's conduction edge over the channel's valence edge was 0.68 eV off (root mean square), where 0.5 was allowed and predicting no change gives 0.70. A change of insulator was 0.69 eV off for electrons, against 0.64, and 0.87 for holes, against 0.92. Without silica, both were about twice as far off as predicting no change. Against internal photoemission, the conduction edges of insulators other than silica lay 0.5 eV too low on silicon, on average, and 0.5 eV too high on germanium. Barriers for holes were 0.7 eV too high on average, and Al₂O₃'s and HfO₂'s on silicon 0.9 to 2.3 eV too high. Nine of the alloy channels weren't compared, SiGe among them. The channel's gap, which the barrier for electrons subtracts, is unchecked, as are the density, the permittivity and the bonds.", "properties": {}}, "caveats": ["The potential feels no long-range field, and it sets where the ions near the interface end up, and so the interface's dipole. Melting eight pairs again in r²SCAN moved their mean barriers by up to 0.7 eV, and the standard errors leave that out.", "A stack has a gap if r²SCAN gives it over 0.3 eV at its one k-point. The others are averaged in, and the mean is unsound if they are the majority.", "By our own rule, a cell is partly crystallised if its cations' strongest Bragg peak is over half a perfect crystal's. Glassy ones have 0.15 to 0.4 of it, and some lie between.", "The hybrid's gaps of these glasses can miss those of real films by about 2 eV either way. Silica's is 9.9 eV against a measured 8.9 (Afanas'ev and Stesmans, 2000)."], "this_stack": {"electron_barrier_ev": 2.287, "hole_barrier_ev": 1.991, "r2scan_gap_at_one_k_point_ev": 1.078}, "mean_of_all_stacks": {"electron_barrier_ev": 2.165, "hole_barrier_ev": 2.112, "percent_with_a_gap": 80.0}, "partly_crystallised": false, "strongest_bragg_peak_of_the_cations": 0.497, "mean_atom_of_the_channel_faces": {"bonds_to_insulator_anions": 2.0, "bonds_to_insulator_cations": 0.0, "bonds_along_the_face": 0.0, "share_with_under_four_bonds": 0.0}, "largest_force_left_ev_angstrom": 0.308, "quench_ps": 13.8, "structure_from_learned_potential": {"lattice_angstrom": [[11.106, 0.0, 0.0], [0.0, 11.106, 0.0], [0.0, 0.0, 31.658]], "sites_fractional": [["Si", 0.0281, 0.0125, 0.4419], ["Ge", 0.2378, 0.2401, 0.438], ["Si", 0.9831, 0.4779, 0.4404], ["Ge", 0.274, 0.7646, 0.4358], ["Si", 0.4824, 0.9816, 0.442], ["Ge", 0.7708, 0.2682, 0.4369], ["Si", 0.5272, 0.5254, 0.4406], ["Ge", 0.7366, 0.7351, 0.4422], ["Si", 0.1201, 0.3775, 0.3952], ["Ge", 0.3846, 0.1244, 0.3961], ["Si", 0.124, 0.8749, 0.3956], ["Ge", 0.3908, 0.6247, 0.3938], ["Si", 0.6263, 0.3828, 0.3957], ["Ge", 0.8859, 0.1192, 0.3971], ["Si", 0.6215, 0.8761, 0.398], ["Ge", 0.8795, 0.6226, 0.397], ["Si", 0.0037, 0.2485, 0.3513], ["Ge", 0.2486, 0.0026, 0.3515], ["Si", 0.0027, 0.749, 0.3523], ["Ge", 0.2493, 0.5026, 0.3523], ["Si", 0.5062, 0.2529, 0.3522], ["Ge", 0.7477, 0.0007, 0.3533], ["Si", 0.5077, 0.7539, 0.3505], ["Ge", 0.7496, 0.504, 0.3508], ["Si", 0.1223, 0.125, 0.307], ["Ge", 0.3778, 0.375, 0.307], ["Si", 0.1223, 0.625, 0.307], ["Ge", 0.3778, 0.875, 0.307], ["Si", 0.6223, 0.125, 0.307], ["Ge", 0.8778, 0.375, 0.307], ["Si", 0.6223, 0.625, 0.307], ["Ge", 0.8778, 0.875, 0.307], ["Si", 0.0027, 0.0, 0.2631], ["Ge", 0.2472, 0.25, 0.2631], ["Si", 0.0027, 0.5, 0.2631], ["Ge", 0.2472, 0.75, 0.2631], ["Si", 0.5027, 0.0, 0.2631], ["Ge", 0.7472, 0.25, 0.2631], ["Si", 0.5027, 0.5, 0.2631], ["Ge", 0.7472, 0.75, 0.2631], ["Si", 0.1223, 0.375, 0.2193], ["Ge", 0.3778, 0.125, 0.2193], ["Si", 0.1223, 0.875, 0.2193], ["Ge", 0.3778, 0.625, 0.2193], ["Si", 0.6223, 0.375, 0.2193], ["Ge", 0.8778, 0.125, 0.2193], ["Si", 0.6223, 0.875, 0.2193], ["Ge", 0.8778, 0.625, 0.2193], ["Si", 0.0027, 0.25, 0.1754], ["Ge", 0.2472, 0.0, 0.1754], ["Si", 0.0027, 0.75, 0.1754], ["Ge", 0.2472, 0.5, 0.1754], ["Si", 0.5027, 0.25, 0.1754], ["Ge", 0.7472, 0.0, 0.1754], ["Si", 0.5027, 0.75, 0.1754], ["Ge", 0.7472, 0.5, 0.1754], ["Si", 0.1223, 0.125, 0.1316], ["Ge", 0.3778, 0.375, 0.1316], ["Si", 0.1223, 0.625, 0.1316], ["Ge", 0.3778, 0.875, 0.1316], ["Si", 0.6223, 0.125, 0.1316], ["Ge", 0.8778, 0.375, 0.1316], ["Si", 0.6223, 0.625, 0.1316], ["Ge", 0.8778, 0.875, 0.1316], ["Si", 0.0061, 0.9959, 0.0888], ["Ge", 0.2465, 0.2526, 0.0899], ["Si", 0.0029, 0.502, 0.0866], ["Ge", 0.2505, 0.7461, 0.0863], ["Si", 0.5086, 0.9968, 0.0865], ["Ge", 0.7484, 0.2479, 0.0855], ["Si", 0.5087, 0.4958, 0.0878], ["Ge", 0.7493, 0.7488, 0.0862], ["Si", 0.128, 0.3784, 0.0445], ["Ge", 0.3832, 0.133, 0.0488], ["Si", 0.118, 0.8685, 0.0436], ["Ge", 0.3934, 0.6258, 0.044], ["Si", 0.623, 0.3727, 0.0405], ["Ge", 0.8911, 0.1244, 0.0447], ["Si", 0.63, 0.8749, 0.0395], ["Ge", 0.8815, 0.6251, 0.0412], ["Si", 0.0343, 0.2313, 0.0031], ["Ge", 0.2378, 0.0195, 0.0094], ["Si", 0.984, 0.7657, 0.9964], ["Ge", 0.2768, 0.4849, 0.0021], ["Si", 0.4769, 0.2666, 0.0001], ["Ge", 0.7844, 0.9885, 0.9973], ["Si", 0.5331, 0.7238, 0.9972], ["Ge", 0.7416, 0.5093, 0.9962], ["La", 0.5946, 0.9226, 0.9162], ["La", 0.0202, 0.7406, 0.5126], ["O", 0.0395, 0.7011, 0.9547], ["La", 0.4016, 0.8633, 0.539], ["O", 0.5919, 0.5918, 0.8126], ["O", 0.8499, 0.6121, 0.741], ["O", 0.0377, 0.8052, 0.6482], ["O", 0.7561, 0.0512, 0.9466], ["La", 0.7366, 0.0445, 0.5326], ["La", 0.0718, 0.6064, 0.613], ["O", 0.6159, 0.5737, 0.619], ["O", 0.38, 0.8804, 0.4558], ["O", 0.9947, 0.3087, 0.8694], ["O", 0.8501, 0.7925, 0.8085], ["O", 0.0331, 0.5381, 0.6818], ["O", 0.6227, 0.6235, 0.4613], ["La", 0.3082, 0.6648, 0.8133], ["O", 0.6184, 0.8989, 0.7879], ["O", 0.9187, 0.1872, 0.5513], ["O", 0.2142, 0.2946, 0.6882], ["Hf", 0.7742, 0.9595, 0.8137], ["O", 0.0507, 0.2802, 0.7738], ["O", 0.1603, 0.7443, 0.5685], ["La", 0.5005, 0.2643, 0.5082], ["La", 0.685, 0.5768, 0.8833], ["O", 0.3449, 0.655, 0.8844], ["O", 0.4697, 0.7778, 0.9559], ["O", 0.2522, 0.734, 0.6968], ["O", 0.4109, 0.3752, 0.5635], ["O", 0.892, 0.1886, 0.6858], ["La", 0.6444, 0.2524, 0.9012], ["O", 0.9078, 0.5879, 0.8748], ["La", 0.0923, 0.1357, 0.7178], ["O", 0.2446, 0.5486, 0.9518], ["La", 0.4067, 0.2115, 0.7113], ["La", 0.0437, 0.7568, 0.7142], ["O", 0.1786, 0.1214, 0.8625], ["O", 0.4427, 0.665, 0.5562], ["O", 0.5198, 0.7286, 0.7067], ["O", 0.2709, 0.2695, 0.492], ["O", 0.2844, 0.5161, 0.6372], ["La", 0.0071, 0.1145, 0.9069], ["O", 0.9969, 0.9683, 0.4898], ["O", 0.4009, 0.8742, 0.6218], ["O", 0.7782, 0.3336, 0.7536], ["O", 0.4139, 0.9663, 0.8822], ["La", 0.8498, 0.4268, 0.6938], ["O", 0.5161, 0.1899, 0.9588], ["Hf", 0.3575, 0.4773, 0.9002], ["O", 0.1343, 0.1324, 0.9841], ["La", 0.2311, 0.4969, 0.7106], ["O", 0.9097, 0.6207, 0.5612], ["O", 0.5959, 0.1739, 0.564], ["O", 0.5303, 0.4433, 0.9075], ["O", 0.234, 0.3451, 0.9011], ["La", 0.6706, 0.6506, 0.5519], ["O", 0.8093, 0.0794, 0.7688], ["O", 0.375, 0.3634, 0.9829], ["La", 0.2555, 0.7914, 0.9297], ["La", 0.8716, 0.2549, 0.8105], ["La", 0.298, 0.5258, 0.5298], ["O", 0.3967, 0.4047, 0.7458], ["O", 0.5826, 0.0564, 0.6962], ["La", 0.6049, 0.362, 0.6089], ["O", 0.8884, 0.8681, 0.9784], ["O", 0.2335, 0.7132, 0.4865], ["O", 0.7951, 0.7748, 0.4921], ["O", 0.7758, 0.0585, 0.6088], ["O", 0.076, 0.941, 0.75], ["O", 0.0997, 0.9245, 0.9095], ["O", 0.6634, 0.304, 0.6799], ["O", 0.9266, 0.0126, 0.8491], ["O", 0.1269, 0.4248, 0.568], ["O", 0.524, 0.0372, 0.4865], ["La", 0.9641, 0.6122, 0.8036], ["O", 0.6703, 0.0527, 0.8567], ["La", 0.2583, 0.3097, 0.6149], ["O", 0.635, 0.6279, 0.9806], ["O", 0.3486, 0.4591, 0.8362], ["La", 0.4392, 0.667, 0.6381], ["La", 0.1906, 0.9319, 0.6235], ["O", 0.4675, 0.2218, 0.8611], ["La", 0.3292, 0.1435, 0.9139], ["O", 0.4509, 0.4632, 0.4776], ["Hf", 0.706, 0.1735, 0.7219], ["La", 0.21, 0.2922, 0.8217], ["La", 0.9375, 0.8013, 0.8908], ["La", 0.8978, 0.4084, 0.5414], ["O", 0.7176, 0.3698, 0.849], ["O", 0.0334, 0.5378, 0.4832], ["O", 0.7222, 0.7864, 0.8913], ["La", 0.1158, 0.1384, 0.5312], ["O", 0.44, 0.2209, 0.6376], ["O", 0.2649, 0.0318, 0.6861], ["O", 0.7914, 0.466, 0.9453], ["O", 0.8542, 0.3512, 0.6158], ["O", 0.1264, 0.1213, 0.4517], ["La", 0.5585, 0.0357, 0.6229], ["Hf", 0.9034, 0.1767, 0.6196], ["La", 0.5374, 0.3874, 0.8009], ["O", 0.0814, 0.1314, 0.6157], ["O", 0.7099, 0.2166, 0.4845], ["La", 0.473, 0.0445, 0.8145], ["O", 0.2546, 0.0147, 0.5562], ["O", 0.6032, 0.8946, 0.5605], ["La", 0.6651, 0.7097, 0.759], ["O", 0.3345, 0.8652, 0.7919], ["O", 0.1121, 0.7477, 0.8416], ["O", 0.6943, 0.4473, 0.5444], ["O", 0.2916, 0.1354, 0.7779], ["O", 0.3134, 0.9763, 0.9634], ["La", 0.3804, 0.8807, 0.7188], ["O", 0.9732, 0.2807, 0.9604], ["La", 0.013, 0.4559, 0.9201], ["O", 0.1466, 0.5964, 0.7708], ["O", 0.8853, 0.3757, 0.458], ["O", 0.5696, 0.1978, 0.7658], ["La", 0.1477, 0.9515, 0.8173]]}, "structure_after_r2scan": {"lattice_angstrom": [[11.106, 0.0, 0.0], [0.0, 11.106, 0.0], [0.0, 0.0, 31.658]], "sites_fractional": [["Si", 0.0241, 0.0128, 0.4399], ["Ge", 0.2325, 0.2391, 0.4357], ["Si", 0.9863, 0.4794, 0.4383], ["Ge", 0.2719, 0.7714, 0.4351], ["Si", 0.4808, 0.9851, 0.4392], ["Ge", 0.7701, 0.2707, 0.4371], ["Si", 0.5196, 0.5265, 0.4387], ["Ge", 0.7279, 0.7381, 0.442], ["Si", 0.1185, 0.3758, 0.393], ["Ge", 0.3808, 0.1262, 0.3947], ["Si", 0.1233, 0.8768, 0.3941], ["Ge", 0.3852, 0.6287, 0.393], ["Si", 0.6243, 0.3823, 0.3958], ["Ge", 0.8814, 0.121, 0.3965], ["Si", 0.6182, 0.8757, 0.3963], ["Ge", 0.8771, 0.6267, 0.3977], ["Si", 0.001, 0.247, 0.3503], ["Ge", 0.2484, 0.0027, 0.3504], ["Si", 0.0014, 0.7492, 0.3518], ["Ge", 0.2486, 0.5021, 0.3513], ["Si", 0.5053, 0.2531, 0.3516], ["Ge", 0.7467, 0.9998, 0.3524], ["Si", 0.5054, 0.753, 0.3495], ["Ge", 0.7493, 0.5037, 0.351], ["Si", 0.1223, 0.125, 0.307], ["Ge", 0.3778, 0.375, 0.307], ["Si", 0.1223, 0.625, 0.307], ["Ge", 0.3778, 0.875, 0.307], ["Si", 0.6223, 0.125, 0.307], ["Ge", 0.8778, 0.375, 0.307], ["Si", 0.6223, 0.625, 0.307], ["Ge", 0.8778, 0.875, 0.307], ["Si", 0.0027, 0.0, 0.2631], ["Ge", 0.2472, 0.25, 0.2631], ["Si", 0.0027, 0.5, 0.2631], ["Ge", 0.2472, 0.75, 0.2631], ["Si", 0.5027, 0.0, 0.2631], ["Ge", 0.7472, 0.25, 0.2631], ["Si", 0.5027, 0.5, 0.2631], ["Ge", 0.7472, 0.75, 0.2631], ["Si", 0.1223, 0.375, 0.2193], ["Ge", 0.3778, 0.125, 0.2193], ["Si", 0.1223, 0.875, 0.2193], ["Ge", 0.3778, 0.625, 0.2193], ["Si", 0.6223, 0.375, 0.2193], ["Ge", 0.8778, 0.125, 0.2193], ["Si", 0.6223, 0.875, 0.2193], ["Ge", 0.8778, 0.625, 0.2193], ["Si", 0.0027, 0.25, 0.1754], ["Ge", 0.2472, 0.0, 0.1754], ["Si", 0.0027, 0.75, 0.1754], ["Ge", 0.2472, 0.5, 0.1754], ["Si", 0.5027, 0.25, 0.1754], ["Ge", 0.7472, 0.0, 0.1754], ["Si", 0.5027, 0.75, 0.1754], ["Ge", 0.7472, 0.5, 0.1754], ["Si", 0.1223, 0.125, 0.1316], ["Ge", 0.3778, 0.375, 0.1316], ["Si", 0.1223, 0.625, 0.1316], ["Ge", 0.3778, 0.875, 0.1316], ["Si", 0.6223, 0.125, 0.1316], ["Ge", 0.8778, 0.375, 0.1316], ["Si", 0.6223, 0.625, 0.1316], ["Ge", 0.8778, 0.875, 0.1316], ["Si", 0.0045, 0.996, 0.0889], ["Ge", 0.2465, 0.2529, 0.0903], ["Si", 0.0011, 0.5023, 0.0869], ["Ge", 0.2499, 0.7466, 0.0864], ["Si", 0.507, 0.9971, 0.087], ["Ge", 0.7471, 0.2488, 0.0859], ["Si", 0.5068, 0.497, 0.0877], ["Ge", 0.7482, 0.7486, 0.0859], ["Si", 0.1263, 0.3783, 0.0452], ["Ge", 0.3805, 0.131, 0.0491], ["Si", 0.1152, 0.8669, 0.0432], ["Ge", 0.3914, 0.6264, 0.0436], ["Si", 0.6184, 0.3702, 0.0403], ["Ge", 0.889, 0.1255, 0.0454], ["Si", 0.627, 0.8757, 0.0394], ["Ge", 0.8768, 0.6207, 0.0404], ["Si", 0.031, 0.2327, 0.0037], ["Ge", 0.2336, 0.0207, 0.0098], ["Si", 0.9774, 0.7633, 0.9962], ["Ge", 0.275, 0.4827, 0.0028], ["Si", 0.4714, 0.2631, 0.9997], ["Ge", 0.7832, 0.9889, 0.9984], ["Si", 0.53, 0.7258, 0.9964], ["Ge", 0.7323, 0.5064, 0.9949], ["La", 0.5872, 0.9382, 0.9182], ["La", 0.002, 0.7344, 0.5097], ["O", 0.0309, 0.7, 0.9542], ["La", 0.3597, 0.8465, 0.5392], ["O", 0.5896, 0.5971, 0.8102], ["O", 0.8103, 0.6263, 0.7319], ["O", 0.0061, 0.7889, 0.6425], ["O", 0.7578, 0.0536, 0.9484], ["La", 0.7113, 0.0242, 0.5313], ["La", 0.0462, 0.5936, 0.6095], ["O", 0.5904, 0.5712, 0.619], ["O", 0.3791, 0.8862, 0.4551], ["O", 0.9581, 0.2973, 0.8721], ["O", 0.8218, 0.7951, 0.8013], ["O", 0.9991, 0.5321, 0.6783], ["O", 0.617, 0.6227, 0.4593], ["La", 0.2559, 0.6662, 0.8109], ["O", 0.5932, 0.9051, 0.7917], ["O", 0.8973, 0.1719, 0.5519], ["O", 0.1897, 0.2903, 0.6871], ["Hf", 0.7514, 0.9584, 0.8165], ["O", 0.0375, 0.2352, 0.7761], ["O", 0.136, 0.7357, 0.5649], ["La", 0.5029, 0.2728, 0.5081], ["La", 0.6666, 0.5894, 0.8807], ["O", 0.297, 0.6617, 0.8824], ["O", 0.4681, 0.7784, 0.9545], ["O", 0.2118, 0.7153, 0.7006], ["O", 0.3871, 0.3673, 0.5621], ["O", 0.8504, 0.1749, 0.6838], ["La", 0.6304, 0.2676, 0.8993], ["O", 0.8879, 0.5887, 0.8727], ["La", 0.0617, 0.1327, 0.7097], ["O", 0.2429, 0.5527, 0.9543], ["La", 0.3887, 0.2093, 0.7117], ["La", 0.9986, 0.75, 0.7095], ["O", 0.167, 0.1259, 0.8606], ["O", 0.416, 0.6528, 0.5547], ["O", 0.48, 0.7384, 0.7045], ["O", 0.2662, 0.2782, 0.4882], ["O", 0.2503, 0.5087, 0.6341], ["La", 0.9923, 0.1109, 0.9069], ["O", 0.9869, 0.961, 0.4856], ["O", 0.3636, 0.8619, 0.6175], ["O", 0.7776, 0.3396, 0.7507], ["O", 0.4115, 0.9843, 0.8848], ["La", 0.8053, 0.4429, 0.6898], ["O", 0.5103, 0.1888, 0.9579], ["Hf", 0.3339, 0.4874, 0.8972], ["O", 0.1304, 0.1337, 0.985], ["La", 0.196, 0.4896, 0.7099], ["O", 0.8906, 0.6009, 0.5552], ["O", 0.5753, 0.1638, 0.5636], ["O", 0.5084, 0.4597, 0.9046], ["O", 0.2073, 0.3586, 0.8985], ["La", 0.6341, 0.6458, 0.5513], ["O", 0.7822, 0.0758, 0.7702], ["O", 0.3664, 0.3567, 0.9833], ["La", 0.2449, 0.7948, 0.9339], ["La", 0.8511, 0.2489, 0.8094], ["La", 0.2711, 0.5028, 0.525], ["O", 0.3544, 0.3927, 0.7497], ["O", 0.5687, 0.0621, 0.6936], ["La", 0.5739, 0.3557, 0.6103], ["O", 0.8812, 0.8657, 0.9799], ["O", 0.2267, 0.7232, 0.4854], ["O", 0.7765, 0.786, 0.4921], ["O", 0.7471, 0.0377, 0.6069], ["O", 0.0712, 0.9341, 0.7394], ["O", 0.0926, 0.922, 0.9094], ["O", 0.6255, 0.3152, 0.6838], ["O", 0.9122, 0.0051, 0.8491], ["O", 0.1038, 0.3807, 0.5609], ["O", 0.5342, 0.0515, 0.4799], ["La", 0.9189, 0.6096, 0.7992], ["O", 0.6602, 0.0715, 0.8582], ["La", 0.2355, 0.2958, 0.6148], ["O", 0.6326, 0.6306, 0.9806], ["O", 0.3296, 0.4707, 0.8339], ["La", 0.4079, 0.6613, 0.6376], ["La", 0.1555, 0.9297, 0.6208], ["O", 0.4436, 0.2375, 0.8591], ["La", 0.3132, 0.1524, 0.9129], ["O", 0.439, 0.467, 0.475], ["Hf", 0.6872, 0.1763, 0.721], ["La", 0.203, 0.2935, 0.8152], ["La", 0.9308, 0.7996, 0.8879], ["La", 0.8538, 0.3879, 0.5396], ["O", 0.6984, 0.3795, 0.8467], ["O", 0.0508, 0.5387, 0.4785], ["O", 0.7128, 0.8049, 0.8866], ["La", 0.0963, 0.1549, 0.5299], ["O", 0.4196, 0.2148, 0.6361], ["O", 0.2459, 0.0332, 0.6793], ["O", 0.7719, 0.4596, 0.9436], ["O", 0.811, 0.3377, 0.6131], ["O", 0.1199, 0.1228, 0.4507], ["La", 0.5268, 0.0259, 0.6222], ["Hf", 0.8676, 0.1635, 0.6182], ["La", 0.5164, 0.3958, 0.8004], ["O", 0.0451, 0.1239, 0.6234], ["O", 0.7194, 0.2275, 0.487], ["La", 0.4541, 0.0499, 0.8154], ["O", 0.2198, 0.0199, 0.5566], ["O", 0.5713, 0.8781, 0.5565], ["La", 0.631, 0.7271, 0.7555], ["O", 0.3033, 0.865, 0.794], ["O", 0.0691, 0.7561, 0.8303], ["O", 0.6515, 0.4346, 0.5415], ["O", 0.2832, 0.1235, 0.7742], ["O", 0.3095, 0.9811, 0.9638], ["La", 0.3233, 0.8793, 0.7199], ["O", 0.9676, 0.2817, 0.9617], ["La", 0.9943, 0.4504, 0.9171], ["O", 0.1051, 0.556, 0.7747], ["O", 0.8855, 0.381, 0.4559], ["O", 0.5528, 0.2063, 0.7662], ["La", 0.1191, 0.967, 0.8104]]}, "definitions": "The barrier for holes is the channel's valence edge less the insulator's, and that for electrons is the insulator's conduction edge less the channel's. By our own rule, the glass's valence edge passes over one filled level for every 20 anions, which in oxides usually puts it 0.2 to 0.7 eV under the highest, and with nitrogen can put it further. Its conduction edge passes over up to as many empty levels that are spread over fewer than ten atoms.", "run_times": ["r²SCAN and HSE06 on the channel's crystal in our DFT code (8 atoms): 40 s on 16 vCPUs (AMD EPYC).", "melt, quench and vibrations of the glass with PET-MAD, 6 runs (92 atoms): 702 to 2,034 s each on 4 vCPUs (AMD EPYC, Intel Xeon).", "r²SCAN relaxation of the glass in our DFT code, 6 runs (92 atoms): 170 to 773 s each on 16 vCPUs (AMD EPYC, Intel Xeon).", "levels of the glass in our DFT code, once with HSE06 and twice with dielectric-dependent PBE0, 6 runs (92 atoms): 469 to 843 s each on 16 vCPUs (AMD EPYC, Intel Xeon).", "melt and quench of the insulator on the channel with PET-MAD, 10 runs (206 atoms): 368 to 1,151 s each on 16 vCPUs (AMD EPYC, Intel Xeon).", "r²SCAN relaxation of the stack in our DFT code, 10 runs (206 atoms): 172 to 682 s each on 16 vCPUs (AMD EPYC, Intel Xeon)."]}